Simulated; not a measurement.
{"fragment": "NbHCp2", "formula": "NbC10H11", "abbreviations": {"Cp": "cyclopentadienyl, C5H5"}, "face": "NbSi₂(10-12)", "about": "Part of a network of reactions for the thermal atomic layer deposition of NbSi2 on itself. The slab was cut from the crystal at rev-vdW-DF2's lattice (a = 4.810, c = 6.607 Å), and is 7.6 Å thick, with its lowest 52% of atoms held and Si outermost. In rev-vdW-DF2 it had the lowest surface energy, by only 1 to 3%, of 24 endings of 6 low-index faces that aren't polar, each in its smallest cell, at chemical potentials midway between those of the film's equilibria with its two neighbouring solids. In rev-vdW-DF2's tests of this slab with Cl, CO and an adatom, a finer k-mesh than the energies' moved an energy of adsorption by up to 0.006 eV (0.5%), a wider cell (where the site was the same) by 0.01 eV (1.0%), and more held layers by 0.03 eV (2.5%), where the percentages are of those energies' mean size.", "method": "Plane-wave PAW DFT. rev-vdW-DF2 made the structures and vibrations, from starts that learned potentials proposed, and r²SCAN+rVV10, optB88-vdW and RPBE are single points on those structures. optB88-vdW is close kin to rev-vdW-DF2, so their agreement shows little, and RPBE has no dispersion, so it binds large fragments too weakly. A star marks what is adsorbed. Each fragment is alone in its cell on a clean face, where a film that grows is crowded and rough. Energies are electronic, with no zero-point energy unless they say so. The slab is Nb36Si80, with its lowest 60 atoms held, in a cell of 2.05 nm² by 25 Å, with a dipole correction. Its k-mesh is 2×2 shifted for structures and 2×2 shifted for energies, which are extrapolated from a Gaussian smearing of 0.2 eV. Each energy had a search for lower electronic states. rev-vdW-DF2's also tested for a magnet, and the other methods have spin only where it found one. Free molecules and solids were relaxed in rev-vdW-DF2 too, in cells and meshes of their own, and each method has one cutoff for them and the slab. Atoms count as bonded within 1.22 times the sum of their covalent radii plus 0.1 Å, and hollows of different stacking aren't told apart. Wavenumbers are with the slab held still, so by the reduced mass the stretch of a bond to one of its atoms is too low, by up to about half where that atom is much the lighter.", "search": "The learned potential PET-MAD relaxed 112 starts, which were made by docking it at random sites. It then tried 96 changes to the lowest. Another learned potential relaxed 144 more starts. DFT relaxed 5 of the proposed structures.", "known_errors": ["Against 9 binding energies of H, O and small molecules on Ru, Rh and Ir, derived from measurements, the mean absolute error was 0.33 eV (29% of the mean size) in rev-vdW-DF2, 0.49 (43%) in r²SCAN+rVV10, 0.33 (29%) in optB88-vdW and 0.29 (25%) in RPBE. In rev-vdW-DF2, all of them were too strong. RPBE's error is mostly that of NH₃ and two alkanes, which it binds too weakly or not at all. In rev-vdW-DF2, 7 differences between them of over 0.2 eV (0.61 on average) were 25% off, and 100% had the right sign. So rev-vdW-DF2 missed our pass mark (0.2 eV and 25%, with differences under 50% off and 85% right in sign). Trends between faces are barely tested. No measured case had a halogen, a precursor or a large ligand, or was on Mo or a compound.", "In all 26 whole reactions that were checked against tabulated enthalpies (of metal halides, carbonyls and RuO₄), all four methods put the way from the gaseous precursor to the film too far uphill, by a mean 1.6 to 1.9 eV a molecule (47% to 57% of the mean size). Their spread doesn't show this error, and how it's shared among the steps is unknown.", "A random 75 early fragments were searched again, about three times as hard and from another seed. In rev-vdW-DF2 that found a state over 0.1 eV lower (3% of a mean formation energy) in 6 of them, by at most 0.8 eV. The larger ones among them had had about 50 to 65 starts on PET-MAD, where later ones have 112."], "first_starts_that_became_something_else_on_PET-MAD": {"NbCp2* + H*": 1, "NbH2(cyclo[CCHCHCHCH])(Cp)*": 1, "NbH(cyclo[CCHCHCHCH])(CpH)*": 1, "NbH(cyclo[CH(CH)CHCHCH])(Cp)*": 1, "others": 1}, "formation_energy_eV": {"reaction": "Nb(solid) + 10 CH4(g) → NbHCp2* + 14.5 H2(g)", "rev-vdW-DF2": 9.05, "r²SCAN+rVV10": 10.25, "optB88-vdW": 8.98, "RPBE": 11.79, "range": "2.81 eV, 28% of their mean size (1.27 eV without RPBE)", "signs": "agree"}, "in_rev-vdW-DF2": {"bonded": "Nb to 1 Nb and 1 Si; H to 1 Nb", "bonds_to_the_slab_Å": {"Nb1–Si(s)": [2.6], "Nb1–Nb(s)": [3.41], "H22–Nb(s)": [2.08]}, "own_bonds_Å": {"Nb1–C2": 2.41, "Nb1–C4": 2.42, "C2–C4": 1.43, "Nb1–C6": 2.4, "C4–C6": 1.42, "Nb1–C8": 2.37, "C6–C8": 1.42, "Nb1–C10": 2.39, "C2–C10": 1.42, "C8–C10": 1.43, "Nb1–C12": 2.39, "Nb1–C14": 2.39, "C12–C14": 1.43, "Nb1–C16": 2.41, "C14–C16": 1.42, "Nb1–C18": 2.42, "C16–C18": 1.43, "Nb1–C20": 2.43, "C12–C20": 1.42, "C18–C20": 1.41, "Nb1–H22": 1.88}, "bader_charge_e": 0.21, "bader_charges_e": {"Nb1": 1.47, "C2": -0.13, "C4": -0.13, "C6": -0.13, "C8": -0.17, "C10": -0.15, "C12": -0.17, "C14": -0.15, "C16": -0.13, "C18": -0.14, "C20": -0.12}, "work_function_eV": {"clean": 4.98, "with_it": 4.02}, "d_band_centre_of_the_bonded_atoms_when_clean_eV": 0.64, "largest_move_of_a_slab_atom_Å": 0.32, "wavenumbers_cm-1": "53 54 59 94 98 108 120 153 200 293 297 321 352 362 372 579 587 593 595 614 769 781 790 798 798 809 818 824 826 828 832 870 881 894 908 989 991 1007 1010 1042 1045 1049 1056 1118 1119 1238 1241 1346 1350 1363 1369 1385 1407 1411 1423 1424 3106 3131 3133 3135 3138 3144 3149 3150 3154 3162", "poses_and_their_eV_above_it_on_the_structures_mesh": [["Nb to 1 Nb and 1 Si; H to 1 Nb", 0.0], ["Nb to 1 Nb and 1 Si; H to 1 Nb", 0.25], ["Nb to 1 Nb and 1 Si; H to 1 Nb", 0.31], ["Nb to 2 Nb and 3 Si; C to 1 Nb; C to 1 Nb and 1 Si; C to 1 Si; H to 1 Nb", 0.65], ["Nb to 1 Nb and 2 Si; C to 1 Nb; H to 1 Nb (×2)", 0.72]], "structure_Å": "Nb1 0.00 0.00 2.48; C2 1.87 0.22 3.99; H3 2.17 -0.60 4.64; C4 0.95 1.26 4.32; H5 0.41 1.36 5.26; C6 0.85 2.13 3.21; H7 0.23 3.02 3.14; C8 1.70 1.62 2.19; H9 1.88 2.10 1.24; C10 2.35 0.44 2.67; H11 3.10 -0.15 2.15; C12 -1.65 -1.71 2.26; H13 -2.03 -2.03 1.29; C14 -0.53 -2.29 2.93; H15 0.08 -3.11 2.56; C16 -0.43 -1.64 4.19; H17 0.30 -1.86 4.96; C18 -1.47 -0.67 4.29; H19 -1.65 -0.01 5.13; C20 -2.23 -0.72 3.10; H21 -3.10 -0.11 2.86; H22 -1.07 1.18 1.47; Nb(s) -1.02 1.06 -0.60; Si(s) 0.72 -0.92 0.16"}, "run_times": ["a search for a fragment's poses with the learned potential PET-MAD (138 atoms): 1,443 s on 16 vCPUs (Intel Xeon).", "relaxations with a learned potential, and not DFT (138 atoms): 28 s on one shared H100.", "rev-vdW-DF2 relaxation of a slab, 6 runs (116 to 138 atoms): 73 to 1,123 s each on 16 vCPUs (AMD EPYC, Intel Xeon).", "rev-vdW-DF2 single point on a slab, with a search for lower electronic states, 3 runs (116 to 138 atoms): 48 to 569 s each on 16 vCPUs (AMD EPYC, Intel Xeon).", "r²SCAN+rVV10 single point on a slab, with a search for lower electronic states, 2 runs (116 to 138 atoms): 125 to 156 s each on 16 vCPUs (AMD EPYC).", "optB88-vdW single point on a slab, with a search for lower electronic states, 2 runs (116 to 138 atoms): 54 to 57 s each on 16 vCPUs (AMD EPYC).", "RPBE single point on a slab, with a search for lower electronic states, 2 runs (116 to 138 atoms): 42 to 51 s each on 16 vCPUs (AMD EPYC).", "rev-vdW-DF2 force constants of an adsorbate by finite differences in the DFT code, 4 runs (138 atoms): 747 to 2,457 s each on 16 vCPUs (AMD EPYC, Intel Xeon)."]}